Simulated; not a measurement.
{"formula": "La4AsTe2S", "space_group": "P2/m", "property": "optical response and colour of a metal", "method": {"name": "r²SCAN+rVV10", "program": "dft", "known_error": "In our tests on 21 metals, its reflectance near 633 nm missed the measured one by 4 percentage points in the median, but by 19 to 28 in copper, TiN and AuAl₂, and in an earlier test by 38 in VN."}, "notes": ["The spectrum is that of independent particles, without local fields or spin–orbit coupling. The free electrons' damping isn't calculated, but taken as 0.1 eV. The transitions between bands are smeared by 0.1 eV, and their lifetimes, which would smooth peaks and dips, are left out.", "A reflectance is a flat surface's at normal incidence, and the colour is that of its mirror reflection in daylight. They and ε are means over polarisations. The film is free-standing and has that mean ε, and the sunlight is AM1.5G. The sphere is far smaller than the wavelength, and a value for a range is a mean over photon energy. The dip is the lowest clear local minimum from 390 to 750 nm, and its place is only rough.", "r²SCAN+rVV10 misplaces the f levels of La, so the transitions from or to them are unreliable.", "The lowest plasmon is taken as the first energy at which ε₁ rises through zero with an ε₂ under 2, or under 5 if that zero is sharp. The strongest peak of energy loss can lie far higher. Over 8 eV ε₁ often grazes zero, so the plasmon can be many eV wide, and another zero could have counted. Its energy hasn't been tested against measurement."], "values": {"unscreened_plasma_energy_of_free_electrons_eV": 2.91, "least_unscreened_plasma_energy_over_polarisations_eV": 2.28, "polarisation_of_plasmon_and_onset": "in the direction in which the crystal conducts best", "lowest_plasmon_eV": 10.86, "interband_onset_eV": null, "reflectance_percent": {"450 nm": 24, "550 nm": 20, "633 nm": 12, "650 nm": 11}, "permittivity_at_633_nm": {"ε1": 2.8, "ε2": 2.1}, "dip_in_reflectance": {"wavelength_nm": 650, "reflectance_percent": 11}, "interband_ε2": {"0.5 eV": 49, "0.75 eV": 21, "1 eV": 17, "1.25 eV": 6.7, "1.5 eV": 3.4, "2 eV": 2.0, "3 eV": 5.2, "5 eV": 8.0}, "colour_CIELAB": {"L*": 50, "a*": -7, "b*": -10, "C*": 12}, "sunlight_absorbed_by_an_opaque_piece_percent": 58, "daylight_through_a_10_nm_film_percent": 70, "width_of_hyperbolic_range_eV": 0.16, "absorption_of_a_small_sphere_in_water_um2_per_um3": {"400 to 700 nm": 11, "700 to 1350 nm": 21}, "mean_interband_ε2_from_800_to_2500_nm": 16}, "structure": {"cell": {"a": 7.556, "b": 4.362, "c": 7.802, "beta": 108.8}, "sites": [["La", "2m", 0.2647, 0, 0.7842], ["La", "2n", 0.243, 0.5, 0.2193], ["As", "1a", 0, 0, 0], ["Te", "1f", 0, 0.5, 0.5], ["Te", "1g", 0.5, 0, 0.5], ["S", "1e", 0.5, 0.5, 0]], "relaxed_in": "r²SCAN+rVV10", "starting_structure": "a calculated one from the Alexandria database"}, "ground_state": {"method": "r²SCAN+rVV10", "program": "dft", "energy_above_hull_meV_per_atom": 7, "magnetic_order": "none"}, "notes_on_the_results": {"notes": ["The free electrons' plasma energy is 2.91 eV (3.2 at 3° from a, 3.1 along b and 2.3 nearly perpendicular to the ab plane). The plasmon is given for light polarised in the direction in which the crystal conducts best. That polarisation's ε₁ first rises through zero at 1.72 eV, but with an ε₂ of 2.1 that is too damped to count as a plasmon. With such a loss a zero counts only if its width is under a fifth of its energy, and this one's width is 0.37 eV. The lowest zero that is sharp, or has little loss, is the plasmon at 10.86 eV.", "Up to 8 eV, the mean ε₂ of the transitions between bands has a local peak of 8.5 at 5.3 eV. For light polarised in the direction in which the crystal conducts best, the ε₂ of the transitions between bands is already over 1 at 0.3 eV, the lowest energy that is looked at, so no onset is given. A clear window, in which it stays under 1 just above the plasmon, is looked for only where the plasmon lies under 5 eV.", "At 633 nm, depending on the polarisation, the reflectance runs from 11 to 14%, a contrast of 3 points.", "Between 0.5 and 5 eV, a small sphere of it in water absorbs with its most prominent peak at 1.50 eV, where its cross-section for each volume is 53 μm² per μm³ and ε is −3.1 + 2.3i for the polarisation that absorbs most. The sphere's plasmon needs ε₁ near −3.5 and a small ε₂.", "From 0.58 eV to 0.74 eV the crystal is hyperbolic: ε₁ is negative for one polarisation and positive for another, and in both larger in size than ε₂. The loss matters least at 0.65 eV, where ε is −45 + 30i along b and 20 + 14i perpendicular to the ab plane. Its lower end is set by the positive ε₁, and just beyond it ε is 11 + 11i perpendicular to the ab plane. Its upper end is set by the positive ε₁, and just beyond it ε is 27 + 27i perpendicular to the ab plane."]}, "run_times": {"this_property": ["r²SCAN+rVV10 single point with independent-particle optics (8 atoms, 250 k-points, 163 bands, k·p interpolation between the k-points): 34 s on 16 vCPUs (AMD EPYC)."]}}